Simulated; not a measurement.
{"series": "The ions of MnBr(CO)ₙ, in the gas", "what_changes": "the number of CO ligands, n", "about": "These values are gathered from the members' own records, and the series may have further members that aren't given here. A pair of members is compared in the methods that have both. The methods disagree on it if two put it in opposite orders, each by more than any stated margin, and it's otherwise too close to tell if one is within that margin. Signs are counted likewise. A percentage is null where the mean size is within the margin. Agreement between methods doesn't show that they're right.", "quantities": [{"quantity": "the vertical ionisation energy, in eV", "methods_and_checks": ["Single points in PySCF, in a triple-zeta basis with diffuse functions (quadruple zeta for CCSD(T)), on ωB97X-D3(BJ) structures, with a shared spin–orbit shift and, unless the value is vertical, zero-point energy. A member may never have been made. The check that follows covers only the members that are marked as within it. On 24 measured vertical ionisation energies of transition metals' compounds (d⁰ and d¹⁰ halides and oxides, metallocenes and two carbonyls), ωB97M-V is off by a mean of 0.22 eV (2.3%), which passes the limit of 5% that was set beforehand, as do its trends."], "members": [{"member": "MnBr", "ωB97M-V": 7.8, "PBE0-D3(BJ)": 7.89, "r²SCAN-D4": 7.97, "B2GP-PLYP-D3(BJ)": 7.85, "CCSD(T)": 7.92}, {"member": "MnBr(CO)", "note": "In the reference determinant of CCSD(T), MnBr(CO) is a mixture of spins (⟨S²⟩ is 6.61, against 6.00 for a pure quintet), which makes CCSD(T) and B2GP-PLYP-D3(BJ) less sure.", "ωB97M-V": 7.64, "PBE0-D3(BJ)": 7.69, "r²SCAN-D4": 7.75, "B2GP-PLYP-D3(BJ)": 7.3, "CCSD(T)": 7.39}, {"member": "MnBr(CO)2", "note": "In the reference determinant of B2GP-PLYP-D3(BJ), MnBr(CO)2 is a mixture of spins (⟨S²⟩ is 6.58, against 6.00 for a pure quintet), which makes B2GP-PLYP-D3(BJ) less sure.", "ωB97M-V": 7.48, "PBE0-D3(BJ)": 7.63, "r²SCAN-D4": 7.78, "B2GP-PLYP-D3(BJ)": 7.2, "CCSD(T)": 7.21}, {"member": "MnBr(CO)3", "note": "The double hybrid lies 0.62 eV outside the other functionals' range for this value. Either side may be wrong, as where one determinant describes a species badly.", "ωB97M-V": 9.12, "PBE0-D3(BJ)": 9.14, "r²SCAN-D4": 9.26, "B2GP-PLYP-D3(BJ)": 9.88, "CCSD(T)": 9.34}, {"member": "MnBr(CO)4", "note": "The double hybrid lies 0.74 eV outside the other functionals' range for this value. Either side may be wrong, as where one determinant describes a species badly.", "ωB97M-V": 8.84, "PBE0-D3(BJ)": 8.79, "r²SCAN-D4": 8.87, "B2GP-PLYP-D3(BJ)": 9.6}, {"member": "MnBr(CO)5", "note": "The double hybrid lies 0.81 eV outside the other functionals' range for this value. Either side may be wrong, as where one determinant describes a species badly.", "ωB97M-V": 8.68, "PBE0-D3(BJ)": 8.65, "r²SCAN-D4": 8.72, "B2GP-PLYP-D3(BJ)": 9.53}], "agreement": {"margin": 0.05, "all methods": {"on_each_member's_sign": {"agree": 6, "disagree": 0}, "on_each_pair's_order": {"agree": 14, "disagree": 0, "too_close_to_tell": 1}}, "PBE0-D3(BJ) against ωB97M-V": {"on_each_member's_sign": {"agree": 6, "disagree": 0}, "on_each_pair's_order": {"agree": 15, "disagree": 0}, "mean_difference": 0.0383, "mean_absolute_difference_as_percent_of_the_mean_size": 0.8, "mean_absolute_difference_in_changes_between_members_as_percent_of_their_mean_size": 11.0}, "r²SCAN-D4 against ωB97M-V": {"on_each_member's_sign": {"agree": 6, "disagree": 0}, "on_each_pair's_order": {"agree": 14, "disagree": 0, "too_close_to_tell": 1}, "mean_difference": 0.132, "mean_absolute_difference_as_percent_of_the_mean_size": 1.6, "mean_absolute_difference_in_changes_between_members_as_percent_of_their_mean_size": 14.0}, "B2GP-PLYP-D3(BJ) against ωB97M-V": {"on_each_member's_sign": {"agree": 6, "disagree": 0}, "on_each_pair's_order": {"agree": 15, "disagree": 0}, "mean_difference": 0.3, "mean_absolute_difference_as_percent_of_the_mean_size": 6.1, "mean_absolute_difference_in_changes_between_members_as_percent_of_their_mean_size": 77.1}, "CCSD(T) against ωB97M-V": {"on_each_member's_sign": {"agree": 4, "disagree": 0}, "on_each_pair's_order": {"agree": 6, "disagree": 0}, "mean_difference": -0.045, "mean_absolute_difference_as_percent_of_the_mean_size": 2.7, "mean_absolute_difference_in_changes_between_members_as_percent_of_their_mean_size": 36.2}}}, {"quantity": "the adiabatic ionisation energy, in eV", "methods_and_checks": ["Single points in PySCF, in a triple-zeta basis with diffuse functions (quadruple zeta for CCSD(T)), on ωB97X-D3(BJ) structures, with a shared spin–orbit shift and, unless the value is vertical, zero-point energy. A member may never have been made. Each ion has the lowest form that any start reached. Other isomers weren't searched for, and may lie lower. The check that follows covers only the members that are marked as within it. On 23 measured adiabatic ionisation energies of transition metals' compounds (small oxides, carbonyls, Cp compounds and three monofluorides), ωB97M-V is off by a mean of 0.22 eV (2.9%), which passes the limit of 5% that was set beforehand, as do its trends."], "members": [{"member": "MnBr", "ωB97M-V": 7.66, "PBE0-D3(BJ)": 7.75, "r²SCAN-D4": 7.81, "B2GP-PLYP-D3(BJ)": 7.74, "CCSD(T)": 7.8}, {"member": "MnBr(CO)", "note": "In the reference determinant of CCSD(T), MnBr(CO) is a mixture of spins (⟨S²⟩ is 6.61, against 6.00 for a pure quintet), which makes CCSD(T) and B2GP-PLYP-D3(BJ) less sure.", "ωB97M-V": 7.1, "PBE0-D3(BJ)": 7.23, "r²SCAN-D4": 7.43, "B2GP-PLYP-D3(BJ)": 6.79, "CCSD(T)": 6.92}, {"member": "MnBr(CO)2", "note": "In the reference determinant of B2GP-PLYP-D3(BJ), MnBr(CO)2 is a mixture of spins (⟨S²⟩ is 6.58, against 6.00 for a pure quintet), which makes B2GP-PLYP-D3(BJ) less sure.", "ωB97M-V": 6.92, "PBE0-D3(BJ)": 7.17, "r²SCAN-D4": 7.47, "B2GP-PLYP-D3(BJ)": 6.68, "CCSD(T)": 6.77}, {"member": "MnBr(CO)3", "note": "ωB97M-V is 0.50 eV from CCSD(T) for this value, so the main value is unsure. CCSD(T) is unsure, since its triples move it by 1.56 eV for this value.", "ωB97M-V": 6.75, "PBE0-D3(BJ)": 7.15, "r²SCAN-D4": 8.32, "B2GP-PLYP-D3(BJ)": 7.68, "CCSD(T)": 7.25}, {"member": "MnBr(CO)4", "note": "ωB97M-V lies 0.58 eV outside the other functionals' range for this value, so the main value is unsure. In smaller compounds of transition metals where it did so, CCSD(T) usually lay towards the others. In r²SCAN-D4 the adiabatic ionisation energy is above the vertical one, by up to 0.47 eV in electronic energy, which a method's own lowest structures and states couldn't give. These are single points on ωB97X-D3(BJ)'s, so at least one of the two values is poor there.", "ωB97M-V": 7.32, "PBE0-D3(BJ)": 7.9, "r²SCAN-D4": 9.16, "B2GP-PLYP-D3(BJ)": 8.56}, {"member": "MnBr(CO)5", "note": "The double hybrid lies 0.81 eV outside the other functionals' range for this value. Either side may be wrong, as where one determinant describes a species badly. The sextet of MnBr(CO)5⁺ lies too close to its doublet to be sure of its spin.", "ωB97M-V": 8.25, "PBE0-D3(BJ)": 8.49, "r²SCAN-D4": 8.75, "B2GP-PLYP-D3(BJ)": 9.56}], "agreement": {"margin": 0.05, "all methods": {"on_each_member's_sign": {"agree": 6, "disagree": 0}, "on_each_pair's_order": {"agree": 9, "disagree": 5, "too_close_to_tell": 1}}, "PBE0-D3(BJ) against ωB97M-V": {"on_each_member's_sign": {"agree": 6, "disagree": 0}, "on_each_pair's_order": {"agree": 13, "disagree": 1, "too_close_to_tell": 1}, "mean_difference": 0.282, "mean_absolute_difference_as_percent_of_the_mean_size": 3.8, "mean_absolute_difference_in_changes_between_members_as_percent_of_their_mean_size": 32.9}, "r²SCAN-D4 against ωB97M-V": {"on_each_member's_sign": {"agree": 6, "disagree": 0}, "on_each_pair's_order": {"agree": 9, "disagree": 5, "too_close_to_tell": 1}, "mean_difference": 0.823, "mean_absolute_difference_as_percent_of_the_mean_size": 11.2, "mean_absolute_difference_in_changes_between_members_as_percent_of_their_mean_size": 122.9}, "B2GP-PLYP-D3(BJ) against ωB97M-V": {"on_each_member's_sign": {"agree": 6, "disagree": 0}, "on_each_pair's_order": {"agree": 12, "disagree": 3}, "mean_difference": 0.502, "mean_absolute_difference_as_percent_of_the_mean_size": 9.3, "mean_absolute_difference_in_changes_between_members_as_percent_of_their_mean_size": 134.7}, "CCSD(T) against ωB97M-V": {"on_each_member's_sign": {"agree": 4, "disagree": 0}, "on_each_pair's_order": {"agree": 4, "disagree": 2}, "mean_difference": 0.0775, "mean_absolute_difference_as_percent_of_the_mean_size": 3.4, "mean_absolute_difference_in_changes_between_members_as_percent_of_their_mean_size": 80.1}}}, {"quantity": "the adiabatic electron affinity, in eV", "methods_and_checks": ["Single points in PySCF, in a triple-zeta basis with diffuse functions (quadruple zeta for CCSD(T)), on ωB97X-D3(BJ) structures, with a shared spin–orbit shift and, unless the value is vertical, zero-point energy. A member may never have been made. Each ion has the lowest form that any start reached. Other isomers weren't searched for, and may lie lower. The check that follows covers only the members that are marked as within it. On 36 measured adiabatic electron affinities of transition metals' compounds (mostly oxides and carbonyls, with only two halides), ωB97M-V is off by a mean of 0.20 eV (9.8%), which passes the limit of 12% that was set beforehand, as do its trends."], "members": [{"member": "MnBr", "ωB97M-V": 1.62, "PBE0-D3(BJ)": 1.28, "r²SCAN-D4": 1.17, "B2GP-PLYP-D3(BJ)": 1.44, "CCSD(T)": 1.49}, {"member": "MnBr(CO)", "note": "In ωB97M-V the relaxed MnBr(CO)⁻ is 0.08 eV higher than at the neutral's structure, so it isn't that method's lowest form. In the reference determinant of CCSD(T), MnBr(CO) is a mixture of spins (⟨S²⟩ is 6.61, against 6.00 for a pure quintet), which makes CCSD(T) and B2GP-PLYP-D3(BJ) less sure. Its own record has more doubts.", "ωB97M-V": 1.15, "PBE0-D3(BJ)": 1.28, "r²SCAN-D4": 1.53, "B2GP-PLYP-D3(BJ)": 1.11, "CCSD(T)": 1.31}, {"member": "MnBr(CO)2", "note": "The methods disagree on the spin of MnBr(CO)2⁻: the doublet is lower in r²SCAN-D4, by up to 0.06 eV. The relaxed MnBr(CO)2⁻ is taken as the quartet in every method. In the reference determinant of B2GP-PLYP-D3(BJ), MnBr(CO)2 is a mixture of spins (⟨S²⟩ is 6.58, against 6.00 for a pure quintet), which makes B2GP-PLYP-D3(BJ) less sure. Its own record has more doubts.", "ωB97M-V": 1.62, "PBE0-D3(BJ)": 1.81, "r²SCAN-D4": 2.1, "B2GP-PLYP-D3(BJ)": 1.58, "CCSD(T)": 1.78}, {"member": "MnBr(CO)3", "note": "In the reference determinant of CCSD(T), MnBr(CO)3⁻ is a mixture of spins (⟨S²⟩ is 1.18, against 0.75 for a pure doublet), which makes CCSD(T) and B2GP-PLYP-D3(BJ) less sure.", "ωB97M-V": 1.95, "PBE0-D3(BJ)": 2.22, "r²SCAN-D4": 2.34, "B2GP-PLYP-D3(BJ)": 1.46, "CCSD(T)": 2.14}, {"member": "MnBr(CO)4", "note": "In the reference determinant of B2GP-PLYP-D3(BJ), MnBr(CO)4⁻ is a mixture of spins (⟨S²⟩ is 1.34, against 0.75 for a pure doublet), which makes B2GP-PLYP-D3(BJ) less sure.", "ωB97M-V": 2.18, "PBE0-D3(BJ)": 2.49, "r²SCAN-D4": 2.67, "B2GP-PLYP-D3(BJ)": 2.04}, {"member": "MnBr(CO)5", "note": "In the reference determinant of B2GP-PLYP-D3(BJ), MnBr(CO)5⁻ is a mixture of spins (⟨S²⟩ is 1.13, against 0.75 for a pure doublet), which makes B2GP-PLYP-D3(BJ) less sure.", "ωB97M-V": 1.3, "PBE0-D3(BJ)": 1.68, "r²SCAN-D4": 1.89, "B2GP-PLYP-D3(BJ)": 1.5}], "agreement": {"margin": 0.05, "all methods": {"on_each_member's_sign": {"agree": 6, "disagree": 0}, "on_each_pair's_order": {"agree": 9, "disagree": 3, "too_close_to_tell": 3}}, "PBE0-D3(BJ) against ωB97M-V": {"on_each_member's_sign": {"agree": 6, "disagree": 0}, "on_each_pair's_order": {"agree": 12, "disagree": 1, "too_close_to_tell": 2}, "mean_difference": 0.157, "mean_absolute_difference_as_percent_of_the_mean_size": 16.5, "mean_absolute_difference_in_changes_between_members_as_percent_of_their_mean_size": 59.4}, "r²SCAN-D4 against ωB97M-V": {"on_each_member's_sign": {"agree": 6, "disagree": 0}, "on_each_pair's_order": {"agree": 12, "disagree": 2, "too_close_to_tell": 1}, "mean_difference": 0.313, "mean_absolute_difference_as_percent_of_the_mean_size": 28.3, "mean_absolute_difference_in_changes_between_members_as_percent_of_their_mean_size": 79.2}, "B2GP-PLYP-D3(BJ) against ωB97M-V": {"on_each_member's_sign": {"agree": 6, "disagree": 0}, "on_each_pair's_order": {"agree": 10, "disagree": 2, "too_close_to_tell": 3}, "mean_difference": -0.115, "mean_absolute_difference_as_percent_of_the_mean_size": 11.1, "mean_absolute_difference_in_changes_between_members_as_percent_of_their_mean_size": 55.9}, "CCSD(T) against ωB97M-V": {"on_each_member's_sign": {"agree": 4, "disagree": 0}, "on_each_pair's_order": {"agree": 5, "disagree": 0, "too_close_to_tell": 1}, "mean_difference": 0.095, "mean_absolute_difference_as_percent_of_the_mean_size": 10.1, "mean_absolute_difference_in_changes_between_members_as_percent_of_their_mean_size": 40.0}}}, {"quantity": "the peak of the total cross section for ionisation by electrons, in Å²", "methods_and_checks": ["The binary-encounter-Bethe (BEB) model, on PySCF's Hartree–Fock orbitals with its threshold moved to DFT's ionisation energy, or on G₀W₀'s levels from ωB97X-D3(BJ). Both have core potentials beyond Ne. On 1 measured peak cross section of a transition metal's compound, BEB on Hartree–Fock's levels is off by 0.30 Å² (2.0%), but that is too few to judge."], "members": [{"member": "MnBr", "BEB on Hartree–Fock's levels": 8.17, "BEB on G₀W₀'s levels": 8.58}, {"member": "MnBr(CO)", "note": "In the reference determinant of CCSD(T), MnBr(CO) is a mixture of spins (⟨S²⟩ is 6.61, against 6.00 for a pure quintet), which makes CCSD(T) and B2GP-PLYP-D3(BJ) less sure.", "BEB on Hartree–Fock's levels": 9.72, "BEB on G₀W₀'s levels": 11.1}, {"member": "MnBr(CO)2", "note": "In the reference determinant of B2GP-PLYP-D3(BJ), MnBr(CO)2 is a mixture of spins (⟨S²⟩ is 6.58, against 6.00 for a pure quintet), which makes B2GP-PLYP-D3(BJ) less sure.", "BEB on Hartree–Fock's levels": 11.9, "BEB on G₀W₀'s levels": 14.1}, {"member": "MnBr(CO)3", "BEB on Hartree–Fock's levels": 14.5, "BEB on G₀W₀'s levels": 16.1}, {"member": "MnBr(CO)4", "BEB on Hartree–Fock's levels": 16.4, "BEB on G₀W₀'s levels": 19.5}, {"member": "MnBr(CO)5", "BEB on Hartree–Fock's levels": 19.7, "BEB on G₀W₀'s levels": 22.5}], "agreement": {"BEB on G₀W₀'s levels against BEB on Hartree–Fock's levels": {"on_each_member's_sign": {"agree": 6, "disagree": 0}, "on_each_pair's_order": {"agree": 15, "disagree": 0}, "mean_difference": 1.92, "mean_absolute_difference_as_percent_of_the_mean_size": 14.3, "mean_absolute_difference_in_changes_between_members_as_percent_of_their_mean_size": 22.8}}}, {"quantity": "the mean static electronic polarisability, in Å³", "methods_and_checks": ["ωB97M-V without its VV10 term, in PySCF, with all electrons in x2c-TZVPPall and diffuse functions. The polarisability is the electronic part alone, from the dipole in small static fields. The check that follows covers only the members that are marked as within it. On 16 measured polarisabilities (of hydrides, halides, three metallocenes and OsO4), ωB97M-V is off by a mean of 0.31 Å³ (3.6%), which passes the limit of 6% that was set beforehand, as do its trends."], "members": [{"member": "MnBr", "ωB97M-V": 10.3}, {"member": "MnBr(CO)", "note": "It has no value, since the dipole didn't change linearly with the field. In the reference determinant of CCSD(T), MnBr(CO) is a mixture of spins (⟨S²⟩ is 6.61, against 6.00 for a pure quintet), which makes CCSD(T) and B2GP-PLYP-D3(BJ) less sure."}, {"member": "MnBr(CO)2", "note": "In the reference determinant of B2GP-PLYP-D3(BJ), MnBr(CO)2 is a mixture of spins (⟨S²⟩ is 6.58, against 6.00 for a pure quintet), which makes B2GP-PLYP-D3(BJ) less sure.", "ωB97M-V": 14.0}, {"member": "MnBr(CO)3", "ωB97M-V": 14.4}, {"member": "MnBr(CO)4", "ωB97M-V": 16.4}, {"member": "MnBr(CO)5", "ωB97M-V": 18.2}]}]}